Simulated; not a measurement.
{"material": "amorphous SiO₂/largely crystalline HfO₂ with an oxide layer of 75% In and 25% Ta", "family": "dipole layers between amorphous silica and largely crystalline hafnia", "design": {"dopant": "Ta", "codopant": "In", "share": 75}, "added_cations_1e14_per_cm2": {"In": 5.44, "Ta": 1.81}, "method": "Learned potentials made this structure. NEP89 quenched the two films, and PET-MAD relaxed them, and then, with every mass set to 25 u, melted the middle of the stack at 5000 K, held it at 3200 K for 4.5 ps, cooled it to 1400 K in 9 ps and then to 100 K, and relaxed it. r²SCAN at 500 eV (PAW, Γ point, dipole correction) then relaxed it for up to 12 steps, towards 0.12 eV/Å. Atoms tagged 0 stayed where the potentials put them, and those tagged 2 moved as one body. The undoped stacks' and crystalline oxides' values were calculated beforehand in the DFT code, with the same PAW files. A threshold shift is the vacuum step of a blank, which is the same stack with a layer of HfO₂, less this stack's.", "check_against_measurements": "This method missed its check: for six elements, differences between mean shifts were 0.32 V off, where 0.25 was allowed and predicting no change gives 0.44. That supports a large change's direction, and not its size. The other quantities are unchecked. No measured shift was compared for In.", "limits": "There is no silicon channel, gate metal or fixed charge, and the layer was put at the interface by hand. The potentials have no explicit long-range electrostatics. PET-MAD's energies favour large dipoles more than r²SCAN's do, so it probably exaggerates differences between layers. The slab's free faces can set its gap. The melt's height is fixed by an assumed volume for each oxide, which the added thickness mostly repeats.", "note": "This is one small glass. Its step scatters from glass to glass by 0.6 to 1.2 V, depending on the layer, so only the mean of many is a prediction. A state's shares are as the DFT code divides it among the atoms, and another division would give other shares.", "zero_of_the_shifts": "The blank only adds HfO₂ to HfO₂, which should shift nothing, yet its vacuum step lies 0.26 ± 0.05 V from that of the stack with no layer, for an unknown cause. So the zero of these shifts is unsure by about that much, and those from the blank were mostly more negative than the measured ones. This layer's mean shift is negative from the blank and positive from the stack with no layer, so the calculation doesn't show which way it moves a threshold.", "threshold_shift_of_all_cells_V": {"mean": -0.159, "standard_error": 0.066, "cells": 127, "mean_from_the_stack_with_no_layer": 0.106}, "r2SCAN": {"vacuum_step_hafnia_less_silica_eV": -2.012, "slab_gap_eV": 3.242, "highest_filled_state_shares": {"Si": 0.02, "O": 0.96, "Hf": 0.0, "In": 0.02, "Ta": 0.0}, "lowest_empty_state_shares": {"Si": 0.0, "O": 0.5, "Hf": 0.26, "In": 0.23, "Ta": 0.02}, "threshold_shift_V": 1.16, "largest_force_left_eV_per_angstrom": 0.067, "dopants": {"In": {"effective_coordination_number": 4.77, "oxygen_bond_angstrom": 2.108, "share_of_its_oxygens_on_Si": 0.29, "share_of_its_oxygens_on_Hf": 0.62}, "Ta": {"effective_coordination_number": 4.39, "oxygen_bond_angstrom": 1.888, "share_of_its_oxygens_on_Si": 0.0, "share_of_its_oxygens_on_Hf": 0.62}}, "Si_O_Si_bridges": 46, "oxygens_on_one_Si": 5, "O_O_bonds": 0}, "structure_from_the_learned_potentials": {"cell_angstrom": [10.5, 10.5, 29.0], "elements": "Si O Si O O O O O O Si O O O O Si Si O Si O Si O O O O Si O Si Si O O Si O O Si Si Si O O O Si O Si O O O Si Si Si Si O O O O O O O O O O O Si Si O O Si O O Si O O O O O O O Hf Hf O O Hf O O O Hf O O Hf O Hf O O Hf O Hf O O Hf Hf O O Hf O O Hf O O O O Hf Hf Hf O O O O O Hf O Hf O O O O O O O O Hf Hf O O O Hf Hf Hf O O O O O O Hf Hf O O O In O In In O O In O O O O In O O In O O Ta O Ta", "tags": "0001010000110101000111100111100111110110010100100001100100011101111000111121211111212121212121111122121121212222111221222221121112212212122212221111111111111111111111", "positions_angstrom": [[9.522, 5.212, 6.287], [1.116, 10.161, 7.497], [8.882, 2.516, 6.28], [1.498, 10.028, 11.523], [2.77, 6.05, 5.454], [7.508, 3.051, 12.775], [8.828, 3.955, 5.503], [6.67, 3.954, 8.853], [2.35, 8.626, 5.572], [1.227, 9.735, 5.907], [8.722, 6.196, 12.933], [0.376, 5.253, 11.954], [7.623, 1.512, 6.013], [4.558, 8.299, 9.913], [9.323, 7.994, 6.226], [3.364, 4.458, 9.047], [2.025, 3.406, 5.192], [4.542, 7.228, 8.737], [2.175, 1.933, 7.242], [2.73, 0.515, 11.071], [8.746, 1.327, 10.322], [0.481, 1.731, 9.149], [2.672, 1.954, 11.713], [5.944, 7.46, 7.918], [6.15, 8.318, 6.538], [4.089, 10.28, 11.553], [9.88, 6.532, 11.826], [10.166, 7.967, 9.33], [2.789, 0.494, 9.442], [8.635, 5.38, 7.654], [1.447, 2.0, 5.785], [7.096, 9.836, 10.431], [5.994, 2.219, 10.829], [6.948, 9.637, 12.051], [9.916, 2.432, 10.166], [1.4, 3.998, 11.505], [1.71, 0.561, 5.064], [4.216, 3.124, 9.249], [5.728, 8.509, 12.291], [3.375, 7.465, 6.022], [9.518, 6.581, 5.444], [6.222, 2.114, 12.457], [7.717, 8.217, 6.119], [4.285, 5.76, 9.372], [3.365, 7.484, 7.648], [2.111, 4.739, 6.168], [1.513, 8.411, 11.436], [8.258, 4.146, 8.629], [6.875, 0.624, 7.179], [3.033, 4.495, 7.463], [9.944, 7.774, 7.732], [0.018, 0.676, 15.623], [0.3, 2.794, 11.476], [5.924, 9.937, 6.631], [8.842, 2.826, 7.878], [9.637, 9.42, 9.765], [4.935, 7.755, 5.567], [0.576, 4.932, 6.666], [10.242, 9.147, 5.538], [1.212, 7.928, 9.883], [8.378, 10.402, 9.632], [5.749, 2.667, 9.313], [5.98, 1.523, 8.171], [9.41, 6.847, 10.292], [4.352, 8.691, 11.457], [9.191, 3.919, 9.945], [8.256, 8.962, 12.648], [1.67, 0.915, 8.395], [10.326, 1.927, 5.908], [8.086, 10.448, 8.024], [2.096, 4.386, 10.086], [2.995, 7.907, 11.933], [5.029, 0.984, 20.325], [5.607, 9.127, 19.121], [1.458, 4.731, 23.931], [9.886, 8.057, 19.827], [8.464, 6.176, 22.401], [7.426, 0.032, 17.666], [8.746, 3.846, 20.071], [10.42, 2.68, 19.739], [7.307, 9.326, 15.38], [1.43, 1.159, 20.249], [6.706, 2.34, 21.925], [10.384, 2.566, 16.199], [1.452, 2.287, 23.868], [1.394, 6.381, 15.558], [3.207, 3.583, 23.507], [1.586, 6.173, 20.261], [6.708, 3.59, 23.512], [4.313, 8.72, 16.039], [4.961, 9.981, 23.928], [3.32, 2.012, 19.784], [10.205, 7.583, 21.91], [3.196, 5.286, 19.559], [2.948, 0.838, 18.038], [3.982, 5.639, 17.714], [6.919, 0.235, 19.641], [1.111, 10.396, 18.537], [6.711, 10.31, 22.114], [8.464, 9.988, 23.926], [8.977, 10.156, 16.266], [3.211, 5.054, 22.116], [5.917, 3.571, 16.158], [6.524, 7.521, 19.789], [10.208, 10.309, 22.104], [9.938, 9.311, 17.883], [3.206, 2.333, 21.92], [9.641, 4.11, 15.012], [4.962, 0.924, 22.406], [10.211, 8.837, 23.494], [1.459, 0.921, 22.393], [10.2, 2.337, 21.914], [5.039, 2.571, 13.441], [9.662, 8.314, 15.432], [8.398, 6.439, 20.203], [8.46, 2.295, 23.877], [4.962, 6.172, 22.404], [6.939, 4.715, 18.309], [3.213, 8.835, 23.498], [6.722, 7.588, 21.919], [3.215, 7.581, 21.915], [3.213, 10.306, 22.107], [4.955, 4.733, 23.936], [8.089, 8.971, 19.945], [5.004, 6.248, 20.284], [1.461, 7.54, 23.863], [1.059, 9.034, 19.903], [8.852, 5.194, 18.589], [0.553, 7.704, 16.625], [8.471, 7.544, 23.876], [6.71, 5.06, 22.122], [8.555, 1.138, 20.327], [8.459, 0.928, 22.399], [1.46, 6.167, 22.397], [5.762, 5.485, 16.88], [4.954, 2.29, 23.881], [10.403, 1.479, 18.134], [4.966, 7.541, 23.874], [8.46, 4.738, 23.932], [10.21, 5.054, 22.112], [6.878, 6.026, 15.126], [6.716, 8.838, 23.504], [10.207, 3.584, 23.503], [1.462, 9.981, 23.918], [8.269, 1.834, 16.024], [2.3, 4.149, 12.876], [7.942, 7.729, 14.218], [4.504, 3.65, 19.819], [1.021, 4.861, 14.345], [7.866, 4.52, 14.015], [2.906, 0.444, 14.691], [5.143, 0.761, 16.417], [6.576, 3.595, 20.165], [6.587, 2.132, 18.632], [1.886, 9.223, 16.973], [10.13, 3.884, 17.882], [6.605, 0.552, 12.745], [6.094, 8.971, 16.987], [1.92, 3.545, 19.491], [10.095, 6.773, 18.179], [3.05, 2.308, 13.724], [6.736, 7.111, 17.744], [0.343, 7.755, 12.352], [3.407, 10.309, 16.288], [1.634, 3.029, 15.305], [6.555, 1.94, 16.785]]}, "structure_after_r2SCAN": {"cell_angstrom": [10.5, 10.5, 29.0], "elements": "Si O Si O O O O O O Si O O O O Si Si O Si O Si O O O O Si O Si Si O O Si O O Si Si Si O O O Si O Si O O O Si Si Si Si O O O O O O O O O O O Si Si O O Si O O Si O O O O O O O Hf Hf O O Hf O O O Hf O O Hf O Hf O O Hf O Hf O O Hf Hf O O Hf O O Hf O O O O Hf Hf Hf O O O O O Hf O Hf O O O O O O O O Hf Hf O O O Hf Hf Hf O O O O O O Hf Hf O O O In O In In O O In O O O O In O O In O O Ta O Ta", "tags": "0001010000110101000111100111100111110110010100100001100100011101111000111121211111212121212121111122121121212222111221222221121112212212122212221111111111111111111111", "positions_angstrom": [[9.522, 5.212, 6.287], [1.116, 10.161, 7.497], [8.882, 2.516, 6.28], [1.515, 10.082, 11.545], [2.77, 6.05, 5.454], [7.836, 2.969, 12.729], [8.828, 3.955, 5.503], [6.67, 3.954, 8.853], [2.35, 8.626, 5.572], [1.227, 9.735, 5.907], [8.942, 6.117, 12.819], [0.649, 5.156, 11.952], [7.623, 1.512, 6.013], [4.56, 8.318, 9.904], [9.323, 7.994, 6.226], [3.404, 4.435, 9.024], [2.025, 3.406, 5.192], [4.542, 7.228, 8.737], [2.175, 1.933, 7.242], [2.733, 0.552, 11.037], [8.788, 1.284, 10.331], [0.501, 1.731, 9.168], [2.67, 2.044, 11.627], [5.944, 7.46, 7.918], [6.15, 8.318, 6.538], [4.108, 10.364, 11.527], [10.116, 6.384, 11.725], [10.238, 7.956, 9.309], [2.804, 0.488, 9.422], [8.635, 5.38, 7.654], [1.447, 2.0, 5.785], [7.081, 9.849, 10.404], [6.138, 2.222, 10.814], [7.008, 9.622, 12.025], [9.929, 2.422, 10.194], [1.637, 3.749, 11.465], [1.71, 0.561, 5.064], [4.262, 3.112, 9.28], [5.746, 8.573, 12.286], [3.375, 7.465, 6.022], [9.518, 6.581, 5.444], [6.49, 2.124, 12.41], [7.717, 8.217, 6.119], [4.29, 5.76, 9.374], [3.365, 7.484, 7.648], [2.111, 4.739, 6.168], [1.57, 8.462, 11.41], [8.258, 4.146, 8.629], [6.875, 0.624, 7.179], [3.033, 4.495, 7.463], [9.944, 7.774, 7.732], [0.615, 0.718, 15.482], [0.322, 2.757, 11.503], [5.924, 9.937, 6.631], [8.842, 2.826, 7.878], [9.61, 9.35, 9.787], [4.935, 7.755, 5.567], [0.576, 4.932, 6.666], [10.242, 9.147, 5.538], [1.293, 8.033, 9.844], [8.39, 10.376, 9.624], [5.792, 2.657, 9.315], [5.98, 1.523, 8.171], [9.63, 6.713, 10.209], [4.391, 8.764, 11.438], [9.188, 3.896, 9.954], [8.349, 8.926, 12.497], [1.67, 0.915, 8.395], [10.326, 1.927, 5.908], [8.086, 10.448, 8.024], [2.117, 4.273, 10.003], [3.042, 7.994, 11.945], [5.688, 1.084, 20.171], [6.262, 9.216, 19.011], [2.131, 4.842, 23.775], [10.561, 8.12, 19.651], [9.136, 6.287, 22.245], [8.053, 0.096, 17.533], [9.388, 3.942, 19.947], [11.016, 2.717, 19.584], [7.907, 9.387, 15.263], [2.078, 1.237, 20.088], [7.38, 2.452, 21.769], [10.904, 2.616, 16.068], [2.125, 2.399, 23.712], [1.931, 6.414, 15.373], [3.88, 3.695, 23.351], [2.223, 6.283, 20.111], [7.381, 3.702, 23.355], [4.93, 8.778, 15.899], [5.634, 10.093, 23.771], [3.96, 2.096, 19.619], [10.878, 7.694, 21.754], [3.821, 5.368, 19.429], [3.586, 0.9, 17.87], [4.567, 5.724, 17.588], [7.581, 0.319, 19.501], [1.754, 10.457, 18.375], [7.384, 10.421, 21.958], [9.137, 10.099, 23.769], [9.593, 10.189, 16.136], [3.884, 5.166, 21.959], [6.586, 3.636, 16.015], [7.191, 7.608, 19.646], [10.881, 10.421, 21.948], [10.574, 9.348, 17.746], [3.879, 2.444, 21.763], [10.05, 4.169, 14.934], [5.634, 1.036, 22.249], [10.884, 8.948, 23.337], [2.132, 1.033, 22.236], [10.873, 2.448, 21.758], [5.35, 2.717, 13.379], [10.232, 8.338, 15.286], [9.066, 6.524, 20.047], [9.132, 2.406, 23.721], [5.634, 6.284, 22.248], [7.589, 4.795, 18.15], [3.886, 8.947, 23.341], [7.394, 7.7, 21.763], [3.888, 7.693, 21.759], [3.886, 10.417, 21.951], [5.628, 4.845, 23.779], [8.76, 9.059, 19.804], [5.682, 6.325, 20.133], [2.134, 7.651, 23.707], [1.718, 9.115, 19.753], [9.497, 5.26, 18.444], [1.167, 7.756, 16.45], [9.144, 7.656, 23.72], [7.383, 5.172, 21.966], [9.236, 1.245, 20.161], [9.132, 1.04, 22.243], [2.133, 6.279, 22.241], [6.355, 5.561, 16.762], [5.627, 2.402, 23.725], [11.01, 1.505, 17.982], [5.639, 7.652, 23.718], [9.134, 4.85, 23.776], [10.883, 5.166, 21.955], [7.35, 6.089, 15.034], [7.389, 8.949, 23.347], [10.88, 3.696, 23.347], [2.135, 10.093, 23.762], [8.855, 1.844, 15.844], [2.622, 4.142, 12.742], [8.457, 7.744, 14.112], [5.153, 3.729, 19.644], [1.368, 4.959, 14.151], [8.216, 4.459, 13.959], [3.456, 0.489, 14.544], [5.746, 0.821, 16.285], [7.212, 3.697, 19.998], [7.257, 2.213, 18.482], [2.498, 9.275, 16.805], [10.741, 3.908, 17.76], [6.729, 0.546, 12.742], [6.697, 9.035, 16.862], [2.57, 3.625, 19.345], [10.752, 6.815, 18.01], [3.397, 2.379, 13.64], [7.347, 7.178, 17.613], [0.448, 7.692, 12.292], [4.01, 10.361, 16.126], [2.103, 3.144, 15.196], [7.168, 1.983, 16.641]]}, "run_times": ["melt and quench of 2 cells with the learned potential PET-MAD, 64 runs (166 atoms): 2,047 to 6,101 s each on 4 vCPUs (AMD EPYC, Intel Xeon).", "r²SCAN relaxation, 128 runs (166 atoms): 127 to 1,337 s each on 16 vCPUs (AMD EPYC, Intel Xeon).", "HSE06 single point, 4 runs (166 atoms): 655 to 1,292 s each on 16 vCPUs (AMD EPYC, Intel Xeon)."]}